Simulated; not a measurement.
{"formula": "SrLa2Zn6", "space_group": "P6/mmm", "property": "electric field gradients and quadrupole couplings", "method": {"name": "r²SCAN", "program": "dft", "known_error": "In our tests on 74 crystals, 83 quadrupole couplings of various elements lay typically 10% from the measured ones, and within 25% four times in five, though small ones can be far off."}, "notes": ["The gradients are for atoms at rest. Vzz is the tensor's principal value of largest size. A coupling is the size of eQVzz/h, for the isotope's tabulated quadrupole moment Q (Stone, IAEA, INDC(NDS)-0833, 2021)."], "caution": "Some of these results are doubtful; see the notes after them.", "structure": {"cell": {"a": 7.945, "c": 3.838}, "sites": [["Sr", "1a", 0, 0, 0], ["La", "2c", "1/3", "2/3", 0], ["Zn", "6k", 0.3337, 0, 0.5]], "relaxed_in": "r²SCAN", "starting_structure": "a calculated one from the Alexandria database"}, "values": {"sites": {"Sr": {"Vzz_1e21_V_per_m2": 0.33, "asymmetry": 0.0, "isotope": "87Sr", "quadrupole_coupling_size_MHz": 2.47, "highest_NQR_line_MHz": 0.412}, "La": {"Vzz_1e21_V_per_m2": -0.9, "asymmetry": 0.0, "Vzz_axis": "along c", "isotope": "139La", "quadrupole_coupling_size_MHz": 4.46, "highest_NQR_line_MHz": 0.956}, "Zn": {"Vzz_1e21_V_per_m2": 8.67, "asymmetry": 0.22, "isotope": "67Zn", "quadrupole_coupling_size_MHz": 25.6, "highest_NQR_line_MHz": 7.6}}}, "ground_state": {"method": "r²SCAN", "program": "dft", "energy_above_hull_meV_per_atom": 28, "magnetic_order": "none"}, "notes_on_the_results": {"notes": ["At Sr and Zn, a coarser mesh of k-points may change the gradient by up to a quarter, or by 0.04 × 10²¹ V/m² where it is small."]}, "run_times": {"this_property": ["r²SCAN single point with electric field gradients (9 atoms, 2,541 k-points): 17 s on 16 vCPUs (AMD EPYC).", "r²SCAN single point with electric field gradients (9 atoms, 1,088 k-points): 33 s on 4 vCPUs (AMD EPYC).", "Together these used 6.7 vCPU-minutes."]}}